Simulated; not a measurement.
{"formula": "RbH2PO3", "space_group": "P2_1/c", "property": "surface energy and band edges", "of": {"face": "(0 1 1)", "termination": "H, with H at 0.21 Å and O at 0.30 Å beneath it as cut"}, "method": {"name": "r²SCAN on a slab, with HSE06 for the band edges that are marked so", "program": "dft", "known_error": "In our tests on ten faces, ionisation energies were on average 0.4 eV off in HSE06 and 0.8 in r²SCAN, and up to 1.1 and 1.7 too low (MgO), and seven faces' affinities 0.3 and 0.4 eV off on average, and up to 0.9 and 1.2; the surface energy is untested."}, "notes": ["The band edges are the crystal's own, and leave out the face's states in the gap.", "The cut breaks 7.1 Rb–O (2.90 to 3.02 Å) and 5.3 Rb–H (3.19 to 3.33 Å) bonds per nm², besides 1.8 H···O (1.56 Å) hydrogen bonds, for the two new faces together.", "The slab is bare and stoichiometric. A learned potential (PET-OMat) chose its cut and starting positions, from which r²SCAN relaxed it, with its middle held. A reconstruction may have been missed.", "The remaining notes are on the crystal's structure and ground state.", "The gap in r²SCAN is typically 20 to 30% too narrow, by our tests."], "caution": "Some of these results are doubtful; see the notes after them.", "structure": {"cell": {"a": 7.547, "b": 8.695, "c": 12.535, "beta": 102.59}, "sites": [["Rb", "4e", 0.0531, 0.0192, 0.2305], ["Rb", "4e", 0.3992, 0.2408, 0.4875], ["H", "4e", 0.1945, 0.5906, 0.0187], ["H", "4e", 0.2676, 0.5916, 0.5487], ["H", "4e", 0.2357, 0.1505, 0.6931], ["H", "4e", 0.3704, 0.6384, 0.2444], ["P", "4e", 0.0719, 0.715, 0.0027], ["P", "4e", 0.4738, 0.5022, 0.2529], ["O", "4e", -0.0008, 0.7368, 0.1036], ["O", "4e", 0.062, 0.1891, 0.604], ["O", "4e", 0.1943, 0.6436, 0.4815], ["O", "4e", 0.3297, 0.1291, 0.7612], ["O", "4e", 0.395, 0.0052, 0.1374], ["O", "4e", 0.4497, 0.5149, 0.847]], "relaxed_in": "r²SCAN", "starting_structure": "a measured one from the Crystallography Open Database", "slab": {"atoms": 168, "thickness_A": 21.3, "surface_cell": {"a": 7.55, "b": 15.26, "gamma": 79.7}}}, "values": {"surface_energy_J_per_m2": 0.18, "ionisation_energy_eV": 6.8, "electron_affinity_eV": -0.28, "ionisation_energy_hse06_eV": 7.57, "electron_affinity_hse06_eV": -0.53, "filled_surface_states_above_valence_top_eV": 0.38, "tensile_surface_stress_averaged_over_directions_N_per_m": 0.0, "outer_atoms_move_out_from_slab_middle_A": {"H": 0.38}}, "ground_state": {"method": "r²SCAN", "program": "dft", "energy_above_hull_meV_per_atom": 4, "magnetic_order": "none"}, "notes_on_the_results": {"notes": ["The slab's lowest empty level lies 0.7 eV below the crystal's conduction band. It isn't counted as a state of the face, since it is bound by under 0.7 eV, if at all, and so probably spreads into the vacuum.", "The gap is wider than any in our tests, so the band edges may be off by more than in those.", "Another cut of this face gives 0.21 J/m²."]}, "run_times": {"this_property": ["The learned potential PET-OMat, first guess at the structure, which DFT may not use (56 atoms): 30 s on 4 vCPUs (AMD EPYC).", "The learned potential PET-OMat, screening and relaxations of candidate slabs, 4 runs: from 8.2 min (at most 128 atoms, 1 face) to 29 min (at most 128 atoms, 9 faces) on 16 vCPUs (AMD EPYC), summing to 70 min.", "r²SCAN relaxation in a fixed cell, 12 runs (cell with vacuum): from 57 s (112 atoms, 4 k-points, 11 steps) to 3.5 min (168 atoms, 6 k-points, 6 steps) on 16 vCPUs, summing to 23 min.", "r²SCAN single point, 21 runs: from 5 s (56 atoms, 18 k-points) to 99 s (168 atoms, 6 k-points, cell with vacuum) on 16 vCPUs, summing to 15 min.", "r²SCAN single point with band energies, 7 runs: from 6 s (56 atoms, 12 k-points, bands at 1 k-point) to 4.1 min (168 atoms, 6 k-points, bands at 14 k-points, cell with vacuum) on 16 vCPUs, summing to 15 min.", "HSE06 single point with band energies (56 atoms, 12 k-points, bands at 2 k-points): 60 s on 32 vCPUs (Intel Xeon).", "HSE06 single point, 6 runs (112 atoms, 2 k-points, cell with vacuum): 60 s to 2.5 min each on 16 vCPUs, summing to 9.7 min.", "Together these used 36 vCPU-hours.", "These runs were for 6 cuts of its faces together."]}}